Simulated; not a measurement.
{"formula": "Hf2Ni3Al9", "space_group": "C2/c", "property": "plasma frequency and Fermi velocity", "method": {"name": "r²SCAN", "program": "The DFT code and BoltzTraP2 26.3.1", "known_error": "In our tests on 28 metals, its plasma frequencies missed the measured ones by 13% in the median and were mostly too high, most of all in the magnets Fe and FeSn, at 1.7 and 2.6 times the measured."}, "notes": ["BoltzTraP2 interpolated the bands from 1036 irreducible k-points. The sums over the Fermi surface are at 300 K, without spin–orbit coupling. The plasma frequency is Drude's, unscreened. All electrons are taken to have one mean free path λ, which isn't calculated. Correlations that make electrons heavier are left out."], "structure": {"cell": {"a": 12.754, "b": 7.238, "c": 9.921, "beta": 115.85}, "sites": [["Hf", "8f", 0.1744, 0.0825, 0.2479], ["Ni", "4c", 0.25, 0.25, 0], ["Ni", "8f", 0.0858, 0.2436, 0.5031], ["Al", "4e", 0, 0.348, 0.25], ["Al", "8f", 0.0583, 0.073, 0.9221], ["Al", "8f", 0.102, 0.4113, 0.0522], ["Al", "8f", 0.1087, 0.31, 0.7489], ["Al", "8f", 0.2281, 0.4132, 0.4314]], "relaxed_in": "r²SCAN", "starting_structure": "a calculated one from the Alexandria database"}, "values": {"plasma_frequency_eV": 2.25, "rms_fermi_velocity_1e5_m_per_s": 2.9, "resistivity_times_mean_free_path_1e-16_ohm_m2": 30.5, "lowest_plasma_frequency_eV": 1.88, "highest_plasma_frequency_eV": 2.61, "resistivity_times_mean_free_path_along_best_axis_1e-16_ohm_m2": 23.4, "resistivity_times_mean_free_path_along_worst_axis_1e-16_ohm_m2": 41.6}, "ground_state": {"method": "r²SCAN", "program": "dft", "energy_above_hull_meV_per_atom": 68, "magnetic_order": "none"}, "notes_on_the_results": {"notes": ["The plasma frequency is 2.61 eV at 8° from c, 2.21 at 8° from the normal to the bc plane and 1.88 along b, with a root mean square of 2.25. On their own k-mesh, these sums have 0.34 states per eV and atom at the Fermi level.", "The resistivity times λ is 23.4 × 10⁻¹⁶ Ω m² at 8° from c, 31.6 at 8° from the normal to the bc plane and 41.6 along b, with a harmonic mean of 30.5."]}, "run_times": {"this_property": ["r²SCAN single point with band energies, 8 runs (28 atoms, 108 k-points): from 33 s (bands at 58 k-points) to 1.9 min (bands at 413 k-points) on 16 vCPUs (Intel Xeon), summing to 11 min.", "BoltzTraP2, band interpolation and Boltzmann transport, 4 runs (28 atoms): from 2 s (8 bands, 58 irreducible k-points) to 6 s (9 bands, 1,036 irreducible k-points) on 4 vCPUs (AMD EPYC), summing to 14 s.", "Together these used 2.9 vCPU-hours."]}}